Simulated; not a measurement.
{"series": "Wet etching of Si(OH)–Si across the dimer of a nine-atom cage cut from Si(100) and capped with H, with 3 further water molecules", "what_changes": "the etchant", "about": "These values are gathered from the members' own records, and the series may have further members that aren't given here. A pair of members is compared in the methods that have both. The methods disagree on it if two put it in opposite orders, each by more than any stated margin, and it's otherwise too close to tell if one is within that margin. Signs are counted likewise. A percentage is null where the mean size is within the margin. Agreement between methods doesn't show that they're right.", "quantities": [{"quantity": "the free-energy barrier at 25 °C, in kJ/mol, as the largest rise from the separate reactants, their complex or an intermediate", "methods_and_checks": ["Each cluster is a free molecule, whose name gives the bond that breaks after a dash, or as atoms 1 and 2 of its SMILES, and one step's rate isn't a film's etch rate. The functionals' values are def2-TZVPD single points by PySCF 2.15.1, in SMD water unless another continuum is named, on B3LYP-D4's structures, which a learned potential proposed, and with B3LYP-D4's vibrations. Any CCSD(T) is Psi4 1.11's DLPNO, with MP2's correction to the basis limit and ωB97M-V's solvation. The separate reactants are the cluster alone, and the etchant with its waters, each at 1 mol/L but for water, which is pure. Every method's barrier is along the path whose top is the lowest found by ωB97M-V, though it may start from a minimum beside that path, and every method's highest free energy is on that same path, which needn't be the lowest by the other methods. These calculations missed their check against measurements. ωB97M-V's barriers are 13 kJ/mol (17%) off on average for molecules in water, and order 49 of 53 clearly different pairs rightly, but its differences are about as far off as the measured ones are large. Against films' etch rates it's 27 kJ/mol (30%) off for Si, Ge and their compounds, and 44 (54%) too low for metals' oxides. It orders only 24 of 35 clear pairs of films rightly, and wrongly makes nitride faster than silica in dilute HF, and Ge slower than Si in H₂O₂.", {"for": ["OH⁻"], "about": "Water's own path also runs in such a bath, so a barrier above water's doesn't mean that this etchant slows the step."}, {"for": ["H₂O₂, as an oxidant", "HO₂⁻, as an oxidant", "peracetic acid, as an oxidant"], "about": "In our oxidations by peroxides, ωB97M-V is on average 14 kJ/mol (about 12% of the barrier) above CCSD(T) at 100 highest saddles whose O–O is over 1.7 Å, by up to 49, but on average level with it at 292 shorter ones. So a barrier with a long O–O is probably too high, and its choice between two mechanisms with unlike O–O lengths is unreliable."}, {"for": ["H₂O₂, as an oxidant", "HO₂⁻, as an oxidant", "peracetic acid, as an oxidant"], "about": "The products' complex is the lowest oxidised form that was found, which may lie further steps beyond the last saddle."}], "members": [{"member": "water", "note": "Direct. Its record lists a doubt.", "ωB97M-V": 77.8, "PBE0-D3(BJ)": 71.8, "r²SCAN-D4": 66.6, "LC-ωPBE-D3(BJ)": 85.6, "ωB97M-V in C-PCM": 83.4}, {"member": "OH⁻", "note": "Direct. Its record lists a doubt.", "ωB97M-V": 65.6, "PBE0-D3(BJ)": 71.8, "r²SCAN-D4": 66.7, "LC-ωPBE-D3(BJ)": 69.9, "ωB97M-V in C-PCM": 64.1}, {"member": "HF", "note": "Associative.", "ωB97M-V": 56.0, "PBE0-D3(BJ)": 62.8, "r²SCAN-D4": 59.0, "LC-ωPBE-D3(BJ)": 77.4, "ωB97M-V in C-PCM": 67.5}, {"member": "F⁻", "note": "Associative.", "ωB97M-V": 36.3, "PBE0-D3(BJ)": 46.2, "r²SCAN-D4": 37.2, "LC-ωPBE-D3(BJ)": 58.9, "ωB97M-V in C-PCM": 31.2}, {"member": "HF₂⁻", "note": "Associative.", "ωB97M-V": 59.5, "PBE0-D3(BJ)": 62.3, "r²SCAN-D4": 48.9, "LC-ωPBE-D3(BJ)": 74.3, "ωB97M-V in C-PCM": 53.9}, {"member": "H₂O₂, as an oxidant", "note": "Oxidation in several steps.", "ωB97M-V": 92.3, "PBE0-D3(BJ)": 78.4, "r²SCAN-D4": 60.7, "LC-ωPBE-D3(BJ)": 109.7, "ωB97M-V in C-PCM": 96.3}, {"member": "HO₂⁻, as an oxidant", "note": "Oxidation in several steps. Its record lists a doubt.", "ωB97M-V": 33.9, "PBE0-D3(BJ)": 44.7, "r²SCAN-D4": 37.9, "LC-ωPBE-D3(BJ)": 55.1, "ωB97M-V in C-PCM": 34.5}, {"member": "peracetic acid, as an oxidant", "note": "Oxidation in several steps.", "ωB97M-V": 77.6, "PBE0-D3(BJ)": 71.5, "r²SCAN-D4": 62.1, "LC-ωPBE-D3(BJ)": 95.5, "ωB97M-V in C-PCM": 87.6}], "agreement": {"margin": 4.0, "all methods": {"on_each_member's_sign": {"agree": 8, "disagree": 0}, "on_each_pair's_order": {"agree": 16, "disagree": 6, "too_close_to_tell": 6}}, "PBE0-D3(BJ) against ωB97M-V": {"on_each_member's_sign": {"agree": 8, "disagree": 0}, "on_each_pair's_order": {"agree": 23, "disagree": 0, "too_close_to_tell": 5}, "mean_difference": 1.31, "mean_absolute_difference_as_percent_of_the_mean_size": 12.5, "mean_absolute_difference_in_changes_between_members_as_percent_of_their_mean_size": 42.9}, "r²SCAN-D4 against ωB97M-V": {"on_each_member's_sign": {"agree": 8, "disagree": 0}, "on_each_pair's_order": {"agree": 18, "disagree": 3, "too_close_to_tell": 7}, "mean_difference": -7.49, "mean_absolute_difference_as_percent_of_the_mean_size": 15.6, "mean_absolute_difference_in_changes_between_members_as_percent_of_their_mean_size": 56.8}, "LC-ωPBE-D3(BJ) against ωB97M-V": {"on_each_member's_sign": {"agree": 8, "disagree": 0}, "on_each_pair's_order": {"agree": 23, "disagree": 2, "too_close_to_tell": 3}, "mean_difference": 15.9, "mean_absolute_difference_as_percent_of_the_mean_size": 25.5, "mean_absolute_difference_in_changes_between_members_as_percent_of_their_mean_size": 31.4}, "ωB97M-V in C-PCM against ωB97M-V": {"on_each_member's_sign": {"agree": 8, "disagree": 0}, "on_each_pair's_order": {"agree": 24, "disagree": 0, "too_close_to_tell": 4}, "mean_difference": 2.44, "mean_absolute_difference_as_percent_of_the_mean_size": 8.8, "mean_absolute_difference_in_changes_between_members_as_percent_of_their_mean_size": 32.0}}}, {"quantity": "the path's highest free energy above the separate reactants at 25 °C, in kJ/mol", "methods_and_checks": ["Each cluster is a free molecule, whose name gives the bond that breaks after a dash, or as atoms 1 and 2 of its SMILES, and one step's rate isn't a film's etch rate. The functionals' values are def2-TZVPD single points by PySCF 2.15.1, in SMD water unless another continuum is named, on B3LYP-D4's structures, which a learned potential proposed, and with B3LYP-D4's vibrations. Any CCSD(T) is Psi4 1.11's DLPNO, with MP2's correction to the basis limit and ωB97M-V's solvation. The separate reactants are the cluster alone, and the etchant with its waters, each at 1 mol/L but for water, which is pure. Every method's barrier is along the path whose top is the lowest found by ωB97M-V, though it may start from a minimum beside that path, and every method's highest free energy is on that same path, which needn't be the lowest by the other methods. These calculations missed their check against measurements. ωB97M-V's barriers are 13 kJ/mol (17%) off on average for molecules in water, and order 49 of 53 clearly different pairs rightly, but its differences are about as far off as the measured ones are large. Against films' etch rates it's 27 kJ/mol (30%) off for Si, Ge and their compounds, and 44 (54%) too low for metals' oxides. It orders only 24 of 35 clear pairs of films rightly, and wrongly makes nitride faster than silica in dilute HF, and Ge slower than Si in H₂O₂.", {"for": ["OH⁻"], "about": "Water's own path also runs in such a bath, so a barrier above water's doesn't mean that this etchant slows the step."}, {"for": ["H₂O₂, as an oxidant", "HO₂⁻, as an oxidant", "peracetic acid, as an oxidant"], "about": "In our oxidations by peroxides, ωB97M-V is on average 14 kJ/mol (about 12% of the barrier) above CCSD(T) at 100 highest saddles whose O–O is over 1.7 Å, by up to 49, but on average level with it at 292 shorter ones. So a barrier with a long O–O is probably too high, and its choice between two mechanisms with unlike O–O lengths is unreliable."}, {"for": ["H₂O₂, as an oxidant", "HO₂⁻, as an oxidant", "peracetic acid, as an oxidant"], "about": "The products' complex is the lowest oxidised form that was found, which may lie further steps beyond the last saddle."}], "members": [{"member": "water", "ωB97M-V": 77.8, "PBE0-D3(BJ)": 71.8, "r²SCAN-D4": 66.6, "LC-ωPBE-D3(BJ)": 85.6, "ωB97M-V in C-PCM": 83.4}, {"member": "OH⁻", "ωB97M-V": 46.2, "PBE0-D3(BJ)": 50.7, "r²SCAN-D4": 41.7, "LC-ωPBE-D3(BJ)": 54.8, "ωB97M-V in C-PCM": 42.3}, {"member": "HF", "ωB97M-V": 56.0, "PBE0-D3(BJ)": 62.8, "r²SCAN-D4": 59.0, "LC-ωPBE-D3(BJ)": 77.4, "ωB97M-V in C-PCM": 67.5}, {"member": "F⁻", "ωB97M-V": 36.3, "PBE0-D3(BJ)": 46.2, "r²SCAN-D4": 37.2, "LC-ωPBE-D3(BJ)": 58.9, "ωB97M-V in C-PCM": 31.2}, {"member": "HF₂⁻", "ωB97M-V": 59.5, "PBE0-D3(BJ)": 62.3, "r²SCAN-D4": 48.9, "LC-ωPBE-D3(BJ)": 74.3, "ωB97M-V in C-PCM": 53.9}, {"member": "H₂O₂, as an oxidant", "ωB97M-V": 92.3, "PBE0-D3(BJ)": 78.4, "r²SCAN-D4": 60.7, "LC-ωPBE-D3(BJ)": 109.7, "ωB97M-V in C-PCM": 96.3}, {"member": "HO₂⁻, as an oxidant", "ωB97M-V": 26.7, "PBE0-D3(BJ)": 33.4, "r²SCAN-D4": 23.5, "LC-ωPBE-D3(BJ)": 50.8, "ωB97M-V in C-PCM": 23.1}, {"member": "peracetic acid, as an oxidant", "ωB97M-V": 77.6, "PBE0-D3(BJ)": 71.5, "r²SCAN-D4": 62.1, "LC-ωPBE-D3(BJ)": 95.5, "ωB97M-V in C-PCM": 87.6}], "agreement": {"margin": 4.0, "all methods": {"on_each_member's_sign": {"agree": 8, "disagree": 0}, "on_each_pair's_order": {"agree": 20, "disagree": 3, "too_close_to_tell": 5}}, "PBE0-D3(BJ) against ωB97M-V": {"on_each_member's_sign": {"agree": 8, "disagree": 0}, "on_each_pair's_order": {"agree": 26, "disagree": 0, "too_close_to_tell": 2}, "mean_difference": 0.588, "mean_absolute_difference_as_percent_of_the_mean_size": 12.0, "mean_absolute_difference_in_changes_between_members_as_percent_of_their_mean_size": 35.4}, "r²SCAN-D4 against ωB97M-V": {"on_each_member's_sign": {"agree": 8, "disagree": 0}, "on_each_pair's_order": {"agree": 22, "disagree": 1, "too_close_to_tell": 5}, "mean_difference": -9.09, "mean_absolute_difference_as_percent_of_the_mean_size": 17.0, "mean_absolute_difference_in_changes_between_members_as_percent_of_their_mean_size": 46.4}, "LC-ωPBE-D3(BJ) against ωB97M-V": {"on_each_member's_sign": {"agree": 8, "disagree": 0}, "on_each_pair's_order": {"agree": 24, "disagree": 1, "too_close_to_tell": 3}, "mean_difference": 16.8, "mean_absolute_difference_as_percent_of_the_mean_size": 28.5, "mean_absolute_difference_in_changes_between_members_as_percent_of_their_mean_size": 26.7}, "ωB97M-V in C-PCM against ωB97M-V": {"on_each_member's_sign": {"agree": 8, "disagree": 0}, "on_each_pair's_order": {"agree": 26, "disagree": 0, "too_close_to_tell": 2}, "mean_difference": 1.61, "mean_absolute_difference_as_percent_of_the_mean_size": 10.4, "mean_absolute_difference_in_changes_between_members_as_percent_of_their_mean_size": 30.3}}}, {"quantity": "the free energy of the whole reaction with the neutral reagent, between separate molecules with no explicit water at 25 °C, in kJ/mol", "methods_and_checks": ["Each cluster is a free molecule, whose name gives the bond that breaks after a dash, or as atoms 1 and 2 of its SMILES, and one step's rate isn't a film's etch rate. The functionals' values are def2-TZVPD single points by PySCF 2.15.1, in SMD water unless another continuum is named, on B3LYP-D4's structures, which a learned potential proposed, and with B3LYP-D4's vibrations. Any CCSD(T) is Psi4 1.11's DLPNO, with MP2's correction to the basis limit and ωB97M-V's solvation. The separate reactants are the cluster alone, and the etchant with its waters, each at 1 mol/L but for water, which is pure.", "Against eight measured equilibria, ωB97M-V's net reactions are 28 kJ/mol (109%) too favourable for the four in which HF replaces a borate's OH, and 6 (47%) off on average for the rest.", {"for": ["HF"], "about": "Against the NBS tables (Wagman et al., J. Phys. Chem. Ref. Data 11, Suppl. 2, 1982), ωB97M-V in SMD hydrates a lone HF 14 kJ/mol (43%) too weakly, and a water 4 kJ/mol (16%) too strongly, which by itself makes the side with HF too high."}], "members": [{"member": "water", "ωB97M-V": -75.3, "PBE0-D3(BJ)": -55.6, "r²SCAN-D4": -71.1, "LC-ωPBE-D3(BJ)": -63.1, "CCSD(T)": -66.1, "ωB97M-V in C-PCM": -78.6}, {"member": "HF", "ωB97M-V": -107.1, "PBE0-D3(BJ)": -84.9, "r²SCAN-D4": -102.9, "LC-ωPBE-D3(BJ)": -94.4, "CCSD(T)": -96.8, "ωB97M-V in C-PCM": -107.3}, {"member": "H₂O₂, as an oxidant", "ωB97M-V": -506.4, "PBE0-D3(BJ)": -480.5, "r²SCAN-D4": -496.3, "LC-ωPBE-D3(BJ)": -498.4, "CCSD(T)": -511.9, "ωB97M-V in C-PCM": -508.4}, {"member": "peracetic acid, as an oxidant", "ωB97M-V": -509.8, "PBE0-D3(BJ)": -481.5, "r²SCAN-D4": -490.1, "LC-ωPBE-D3(BJ)": -502.8, "CCSD(T)": -512.5, "ωB97M-V in C-PCM": -509.8}], "agreement": {"margin": 4.0, "all methods": {"on_each_member's_sign": {"agree": 4, "disagree": 0}, "on_each_pair's_order": {"agree": 5, "disagree": 1}}, "PBE0-D3(BJ) against ωB97M-V": {"on_each_member's_sign": {"agree": 4, "disagree": 0}, "on_each_pair's_order": {"agree": 5, "disagree": 0, "too_close_to_tell": 1}, "mean_difference": 24.0, "mean_absolute_difference_as_percent_of_the_mean_size": 8.0, "mean_absolute_difference_in_changes_between_members_as_percent_of_their_mean_size": 1.7}, "r²SCAN-D4 against ωB97M-V": {"on_each_member's_sign": {"agree": 4, "disagree": 0}, "on_each_pair's_order": {"agree": 5, "disagree": 0, "too_close_to_tell": 1}, "mean_difference": 9.55, "mean_absolute_difference_as_percent_of_the_mean_size": 3.2, "mean_absolute_difference_in_changes_between_members_as_percent_of_their_mean_size": 3.1}, "LC-ωPBE-D3(BJ) against ωB97M-V": {"on_each_member's_sign": {"agree": 4, "disagree": 0}, "on_each_pair's_order": {"agree": 5, "disagree": 0, "too_close_to_tell": 1}, "mean_difference": 9.97, "mean_absolute_difference_as_percent_of_the_mean_size": 3.3, "mean_absolute_difference_in_changes_between_members_as_percent_of_their_mean_size": 1.3}, "CCSD(T) against ωB97M-V": {"on_each_member's_sign": {"agree": 4, "disagree": 0}, "on_each_pair's_order": {"agree": 5, "disagree": 0, "too_close_to_tell": 1}, "mean_difference": 2.83, "mean_absolute_difference_as_percent_of_the_mean_size": 2.3, "mean_absolute_difference_in_changes_between_members_as_percent_of_their_mean_size": 3.5}, "ωB97M-V in C-PCM against ωB97M-V": {"on_each_member's_sign": {"agree": 4, "disagree": 0}, "on_each_pair's_order": {"agree": 5, "disagree": 0, "too_close_to_tell": 1}, "mean_difference": -1.38, "mean_absolute_difference_as_percent_of_the_mean_size": 0.5, "mean_absolute_difference_in_changes_between_members_as_percent_of_their_mean_size": 0.7}}}]}